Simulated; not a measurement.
{"formula": "K2RuBr2F4", "space_group": "C2/m", "property": "magnetic ground state among collinear orders", "method": {"name": "r²SCAN", "program": "dft", "known_error": "On insulators without a U in our tests, it told rightly whether a magnet has a net moment or is an antiferromagnet in 124 of 135, missed measured ordered moments by 0.4 μB on average, and gave an order to 9 of 22 that really have none. Its competing phases and elements may have used any of our builds. Put on one zero, their energies agreed within 0.13 meV per atom in nine of ten, but about one magnetic run in fifty ended in another state."}, "notes": ["The moments are spins alone, and a site's is that within a sphere whose radius is about 0.4 of its atom's shortest bond. That holds only a third to three quarters of a 4d or 5d ion's spin."], "caution": "Some of these results are doubtful; see the notes after them.", "values": {"magnetic_order": "ferromagnetic", "kind_of_order_is_decided_in_this_method": false, "net_moment_μB_per_formula_unit": 2.0, "magnetisation_T": 0.12, "site_moments_μB": {"Ru": 1.18, "F": 0.07}, "list_of_orders_from_another_structure_or_filling": [{"order": "spins opposed in half of the Ru–Ru pairs at 6.36 Å and half at 6.64 Å", "energy_meV_per_magnetic_atom": -93}, {"order": "spins opposed in half of the Ru–Ru pairs at 6.36 Å and 3/4 at 6.64 Å", "energy_meV_per_magnetic_atom": -93}, {"order": "spins opposed in half of the Ru–Ru pairs at 6.36 Å and all at 6.64 Å", "energy_meV_per_magnetic_atom": -56}, {"order": "parallel spins", "energy_meV_per_magnetic_atom": 0}, {"order": "spins opposed in all of the Ru–Ru pairs at 6.36 Å and none at 6.64 Å", "energy_meV_per_magnetic_atom": 51}]}, "structure": {"cell": {"a": 10.687, "b": 6.451, "c": 7.172, "beta": 125.95}, "sites": [["K", "4i", 0.2581, 0, 0.8168], ["Ru", "2a", 0, 0, 0], ["Br", "4i", 0.2723, 0, 0.3514], ["F", "8j", 0.0568, 0.2079, 0.869]], "relaxed_in": "r²SCAN", "starting_structure": "a calculated one from the Alexandria database"}, "ground_state": {"method": "r²SCAN", "program": "dft", "energy_above_hull_meV_per_atom": 25}, "notes_on_the_results": {"notes": ["By their coarse meshes of k-points, the list's energies can be several meV off.", "The crystal's relaxation began in space group I4/mmm with 9 atoms in the primitive cell, and didn't keep that symmetry.", "The magnetic order is undecided, since the lowest states are too close to rank with confidence. One of them has opposed spins and no net moment, and the values are for another.", "This is the lowest state found from eight collinear starts. The list's distances and energies, per Ru, are from rougher runs with fewer k-points, on the structure to which parallel spins first relaxed. With the two compared states relaxed and with the full k-points, the best other state lies 0.6 meV per Ru higher. The gap depends on the order: in r²SCAN and on the same k-points, another state, with opposed spins and no net moment, has a gap that is 0.05 eV wider. The list leaves out the state without moments, which lies at +793. In the list, the states at 0 and +51 are metals.", "Parallel spins gain 337 meV per Ru on leaving the crystal's symmetry, under which the electrons share a degenerate level's orbitals equally. That comes from filling some of those orbitals rather than others, together with the distortion, and mostly from the filling if the atoms hardly move.", "The list is from before parallel spins gained 337 meV per Ru, so its differences hold much of that gain, and aren't couplings of the spins.", "Without a U, the gap in r²SCAN of a compound with moments on an open d shell can be several times too narrow.", "The ground state leaves out spin–orbit coupling, which is strong on Ru, and can change or remove the moments, and with them the order and any gap."]}}